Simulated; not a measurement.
{"formula": "AgFe(CO3)2", "space_group": "R-3", "property": "electric field gradients and quadrupole couplings", "method": {"name": "r²SCAN+U (U = 2.5 eV on Fe)", "program": "dft", "known_error": "In our tests on 74 crystals, none a known magnet or with a U, 83 quadrupole couplings lay typically 10% from the measured ones, but small ones can be far off, and in four salts with nearly degenerate d orbitals Fe's Mössbauer splittings were mostly 1.6 to 3 times too large."}, "notes": ["The gradients are for atoms at rest. Vzz is the tensor's principal value of largest size. A coupling is the size of eQVzz/h, for the isotope's tabulated quadrupole moment Q (Stone, IAEA, INDC(NDS)-0833, 2021).", "The gradients are those of the magnetic state, whose order, uneven filling of the orbitals or slight distortion can give a site a gradient or an asymmetry that the structure's symmetry forbids. Where it makes a site's atoms differ, the largest is given. An NQR line leaves out the hyperfine field of that order, which would split it.", "The remaining notes are on the crystal's structure and ground state.", "A non-collinear magnetic order, of which none was calculated, may be lower.", "In our tests on oxides, the gap in r²SCAN with a U missed measured ones by 0.5 eV on average, and was about as often too wide as too narrow.", "r²SCAN+U can choose the wrong magnetic order, or give one to a crystal that really has none."], "caution": "Some of these results are doubtful; see the notes after them.", "structure": {"cell": {"a": 4.797, "c": 16.345}, "sites": [["Ag", "3a", 0, 0, 0], ["Fe", "3b", 0, 0, 0.5], ["C", "6c", 0, 0, 0.2366], ["O", "18f", 0.0418, 0.2861, 0.2378]], "relaxed_in": "r²SCAN+U (U = 2.5 eV on Fe)", "starting_structure": "a calculated one from the Alexandria database"}, "values": {"sites": {"Ag": {"Vzz_1e21_V_per_m2": -3.36, "asymmetry": 0.01}, "Fe": {"Vzz_1e21_V_per_m2": 1.02, "asymmetry": 0.02}, "C": {"Vzz_1e21_V_per_m2": 2.85, "asymmetry": 0.0}, "O": {"Vzz_1e21_V_per_m2": 12.1, "asymmetry": 0.94, "Vzz_axis": "at right angles to c (towards a neighbouring C)", "isotope": "17O", "quadrupole_coupling_size_MHz": 7.49, "highest_NQR_line_MHz": 2.0}}}, "ground_state": {"method": "r²SCAN+U", "program": "dft", "energy_above_hull_meV_per_atom": 0, "magnetic_order": "antiferromagnetic"}, "notes_on_the_results": {"notes": ["By Löwdin's projections, O's p orbital along the axis of Vzz holds 1.45 electrons, and the two across it 1.74 each on average. These counts move charge from anions to cations, so they compare only between sites with like neighbours, and to about 0.03 electron. In our tests such counts followed large changes of a gradient, but not always those of about 10%.", "Where the asymmetry is near 1, Vzz's sign and axis say little."]}, "run_times": {"this_property": ["r²SCAN+U single point with electric field gradients (20 atoms, 216 k-points, spin-polarised): 38 s on 16 vCPUs (AMD EPYC).", "r²SCAN+U single point (20 atoms, 216 k-points, spin-polarised): 63 s on 16 vCPUs (Intel Xeon).", "Together these used 27 vCPU-minutes."]}}